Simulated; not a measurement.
{"formula": "OsAs2", "space_group": "Pnnm", "property": "an insulator's band gap by Slater's half-occupation idea, a semilocal stand-in for GW", "method": {"name": "the DFT-1/2 method, starting from the crystal as relaxed in r²SCAN", "program": "VASP 6.6.1; Quantum ESPRESSO 7.5 for the free atoms' tabulated potentials", "run_in": "PBEsol-1/2", "in_general": "Ferreira, Marques and Teles's method (2008) adds to PBEsol the change in an atom's potential on losing half an electron, cut off to give the widest gap. It is self-consistent, without spin–orbit coupling. Against Tran and Blaha's measured gaps (2017), ours average 0.3 eV too wide for 32 semiconductors (at worst 1.0), and too narrow for five wide-gap oxides (0.5), seven wide-gap halides (1.0), and copper(I) oxide and halides (0.9). Quantum ESPRESSO's atomic code gives that change in the potential, and VASP the levels. Our own scripts trim the change, add it to the PAW data, choose the shells and radii, and find the band edges.", "caveats": ["Its base functional and its rule for d shells were kept here partly because the alternatives overshot measured gaps further, and this crystal may have been among those compared."]}, "values": {"band_gap_in_PBEsol-1/2_in_eV": 0.71, "excess_of_the_least_direct_gap_over_the_band_gap_in_PBEsol-1/2_in_eV": 0.34}, "structure": {"cell": {"a": 5.42, "b": 6.208, "c": 3.041}, "sites": [["Os", "2a", 0, 0, 0], ["As", "4g", 0.171, 0.3664, 0]], "relaxed_in": "r²SCAN", "starting_structure": "a measured one from the Crystallography Open Database"}, "notes_on_the_results": {"notes": ["Band gap in PBEsol-1/2, by VASP, on the structure that r²SCAN gave: 0.71 eV, indirect, from a point near k = (0.5, 0.5, 0.16) to a point near k = (0.5, 0.5, 0.29). At their nearest, the two edges' k-points lie 0.28 Å⁻¹ apart. The least direct gap is 1.04 eV, at a point near k = (0.5, 0.5, 0.28). Here k is in the reciprocal axes of the conventional cell.", "In plain PBEsol, the valence top's projection on the atoms' orbitals is 70% Os d and 24% As p. As 4p came to hold a quarter of it once another shell had been corrected. Half an electron was taken from Os 5d. A quarter of an electron was taken from As 4p, since its atoms are bonded to corrected atoms and share the hole with them.", "The radii were scanned on a coarser k-mesh, where plain PBEsol gives a gap of 0.59 eV. With Os 5d's potential cut off at 1.49, 1.74 and 2.04 Å, the gap is 0.71, 0.77 and 0.76 eV, against 0.67 without it, so 1.85 Å was taken, at the peak of a curve through those. With As 4p's potential cut off at 2.00, 2.34 and 2.74 Å, the gap is 0.67, 0.77 and 0.66 eV, against 0.64 without it, so 2.33 Å was taken, at the peak of a curve through those.", "With the correction, the projection is 58% As p and 28% Os d at the valence top, and 45% Os d, 23% Os s, 15% As p and 13% As s at the conduction bottom.", "Band gap in r²SCAN itself, by our DFT code in the ground state: 0.80 eV, indirect, from a point near k = (0, 0.37, 0.19) to a point near k = (0, 0, 0.21)."]}, "run_times": {"this_calculation": ["VASP, PBEsol-1/2 ground state and band-edge search, with the coarser runs that choose the correction (6 atoms, 168 k-points): 8.2 min on 16 vCPUs (AMD EPYC)."]}}